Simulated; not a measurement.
{"formula": "La3Si6N11", "space_group": "P4bm", "property": "piezoelectric response", "method": {"name": "r²SCAN, from the Berry phases and stresses of strained cells, the Born charges and the vibrations at Γ, at 0 K", "program": "dft", "known_error": "In our tests of r²SCAN on three crystals like wurtzite, d₃₃ was 2 to 20% from the measured one, and a soft crystal's coefficients, or those whose electrons' and atoms' parts largely cancel, can be much further off."}, "notes": ["The coefficients are the independent ones of one domain, in Voigt's notation, with x along a and y in the plane of a and b. e is for a held strain, and d for a free crystal.", "The remaining notes are on the crystal's structure and ground state.", "The gap in r²SCAN is typically 20 to 30% too narrow, by our tests."], "caution": "Some of these results are doubtful; see the notes after them.", "values": {"largest_longitudinal_e_C_per_m2": 1.69, "largest_longitudinal_d_pC_per_N": 6.4, "largest_shear_d_pC_per_N": 5.9, "size_of_hydrostatic_d_pC_per_N": 5.6, "largest_longitudinal_g_mV_m_per_N": 52.2, "largest_thickness_coupling_k2_percent": 8.5, "largest_shear_thickness_coupling_k2_percent": 2.8, "largest_clamped_film_e31f_C_per_m2": 0.17, "largest_harvesting_figure_GPa": 0.2, "e_C_per_m2": {"e15": -0.54, "e31": -0.3, "e33": -1.69}, "d_pC_per_N": {"d15": -5.9, "d31": 0.4, "d33": -6.4}, "elastic_constants_GPa": {"C11": 316, "C12": 135, "C13": 76.1, "C33": 275, "C44": 91.6, "C66": 141}}, "structure": {"cell": {"a": 10.197, "c": 4.85}, "sites": [["La", "2a", 0, 0, 0], ["La", "4c", 0.181, 0.681, 0.0132], ["Si", "4c", 0.3833, 0.8833, 0.0442], ["Si", "8d", 0.0783, 0.2094, 0.5344], ["N", "2b", 0.5, 0, 0.0696], ["N", "4c", 0.3463, 0.8463, 0.6981], ["N", "8d", 0.0744, 0.233, 0.1817], ["N", "8d", 0.0799, 0.822, 0.6406]], "relaxed_in": "r²SCAN", "starting_structure": "a measured one from the Crystallography Open Database"}, "ground_state": {"method": "r²SCAN", "program": "dft", "energy_above_hull_meV_per_atom": 0, "magnetic_order": "none"}, "notes_on_the_results": {"notes": ["The longitudinal e is largest in size along c, at −1.69 C/m². Of that, +0.51 comes from the electrons with the atoms held, and −2.20 from the atoms' shifts.", "A plate's most nearly longitudinal thickness vibration has a coupling k² of up to 8.5%, with the plate's normal along c. Along it, the static permittivity with the cell held is 12.6, and the stiffness against stretching is 275 GPa. A shear thickness vibration's k² is up to 2.8%, with the normal along (x, y, z) = (0.60, 0.60, 0.54). Its motion is along (x, y, z) = (−0.29, −0.29, 0.91), with an e of 0.64 C/m² in size and a stiffness at zero field of 112 GPa. The static permittivity along that normal is 14.2.", "In a film that its substrate holds in the plane, the transverse coefficient e₃₁,f, which is the charge on its faces for a stretch in the plane, is up to 0.17 C/m² in size, with the film's normal along c. With that normal, e₃₁,f is +0.17 C/m² for any stretch in the plane. Of the +0.17, −0.39 comes from the electrons with the atoms held, and +0.56 from the atoms' shifts, to which the vibration at 845 cm⁻¹ (82% N and 18% Si, by kinetic energy) gives +0.30. The harvesting figure e₃₁,f²/ε is up to 0.2 GPa, with the normal along c, where the film's relative permittivity is 13.8.", "In size, the largest longitudinal d is 6.4 pC/N, along c. The largest voltage coefficient g of a plate with electrodes on its faces, which is d over the free crystal's permittivity, both along its normal, is 52.2 mV m/N, along c. The largest shear coefficient of any cut is 5.9 pC/N in size, with the field along any direction normal to c, and the shear in a plane that contains the field. The hydrostatic coefficient, which is the polarisation that an equal pressure on all sides gives, is 5.6 pC/N in size. For a field along the polar axis, in whichever sense gives the larger result, the least of the three principal strain coefficients is −0.4 pC/N. That is no further from zero than its error of 0.8 pC/N, so its sign isn't settled."]}, "run_times": {"this_property": ["r²SCAN DFPT Γ-point phonons, permittivity and Born charges with their ground state (40 atoms, 24 k-points, further k-points of its own for the field's response): 2.2 min on 16 vCPUs (AMD EPYC).", "r²SCAN single point with Berry-phase polarisation (40 atoms, 45 k-points): 3.4 min on 4 vCPUs (Intel Xeon).", "r²SCAN single point with Berry-phase polarisation, 4 runs (40 atoms, 45 k-points): 60 to 86 s each on 16 vCPUs (AMD EPYC), summing to 4.7 min.", "Together these used 2.1 vCPU-hours."]}}